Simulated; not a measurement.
{"film": "RhSi", "face": "MnP-type RhSi(011)", "precursor": "RhF6", "co_reactants": ["SiH3N(CH3)2"], "about": "A calculated cycle of thermal atomic layer deposition (ALD), in growth on one face of the film itself, so it says nothing of nucleation on another material. Its values are calculated, and use a measurement only where they say so. The precursor and the process may never have been tried, and volatility wasn't calculated. * marks an adsorbed species, (g) a gas and (s) a solid. Formulas show which atoms are joined, and no multiple bonds.", "caveat": "In rev-vdW-DF2's tests of this slab with Cl, CO and an adatom, a finer k-mesh than the energies' moved an energy of adsorption by up to 0.02 eV (1.2%), and more held layers by 0.05 eV (3.8%), where the percentages are of those energies' mean size. The film is taken to be this form of the crystal, though it may grow in another, or be amorphous.", "series": ["Thermal ALD on MnP-type RhSi(011) with SiH3N(CH3)2, in which the metal's precursor changes", "Thermal ALD on MnP-type RhSi(011) from RhF6, in which the co-reactant changes", "Thermal ALD from RhF6 and SiH3N(CH3)2, in which the film or its face changes"], "conditions": "RhF6 at 10 Pa for 2 s, then SiH3N(CH3)2 at 100 Pa for 10 s, each followed by 5 s in vacuum.", "method": {"slab": "The slab was cut from the crystal at rev-vdW-DF2's lattice (a = 5.570, b = 3.107, c = 6.393 Å), and is 7.0 Å thick, with its lowest 50% of atoms held and Si outermost. In rev-vdW-DF2 it had the lowest surface energy of 38 endings of 9 low-index faces that aren't polar, each in its smallest cell, at chemical potentials midway between those of the film's equilibria with its two neighbouring solids.", "dft": "Plane-wave PAW DFT in our DFT code. Each adsorbed fragment and each step was calculated alone on a slab about 11 to 14 Å wide. Learned potentials proposed poses and paths, and rev-vdW-DF2 gave the structures and the adsorbates' harmonic vibrations. r²SCAN+rVV10, optB88-vdW and RPBE are single points on those. optB88-vdW is close kin to rev-vdW-DF2, so their agreement shows little. RPBE has no dispersion, and can leave a molecule unbound on those structures, which acts as a false barrier to its landing, so its kinetics means little for bulky precursors.", "network": "The steps were listed by rule: the loss of each ligand, the scissions of small fragments, chosen transfers of H and of ligands, and the ways to volatile products. A step outside that list may be faster. A metal complex or silane that any of our cycles doses is taken only in the pose in which it lands, even where a step makes it on the face. Some have a form that is lower by 0.2 to about 2 eV, so such a step can be far too slow. A larger ligand breaks down only by the one or two routes that a rough search with the learned potential PET-MAD found easiest, and takes H in one order. That choice matters: for one Ru precursor, adding other cycles' carbon fragments cut the growth 7 to 600 times, and the precursor's own deposition thousands of times.", "rates": "Harmonic transition-state theory, on the adsorbates' own modes less a saddle's lowest, with those under 50 cm⁻¹ raised to that, and ideal gases with their full entropy. There's no tunnelling, and equivalent paths count once. Diffusion and a molecule's landing in its adsorbed state are assumed to have no barrier. An atom joins or leaves a solid, with no barrier, as a bare adatom. On a flat face a lone one usually lies well above the solid, so the last ligand may leave more easily at a real step or island. A metal atom can also do so with one of the face's O, as at a kink, and in a further run with one halogen. Either can give etching, which may or may not be real. Where DFT's layers of a compound film's own elements, or of Al or Zn, gather into islands, atoms also pass straight between those and the solids, which can speed etching as well as growth, though a step's values are a lone adatom's. Other atoms first have to leave theirs.", "simulation": "Our own mean-field rate equations, with 15 sites a nm² and nothing fitted to measurements, ran from the clean face for up to 100 cycles. Residues can go on building up for thousands, so even a growth that isn't marked as still changing may later fall, or stop. By-products never return, one with a metal, Si or B but no C or H leaves no faster than its vapour pressure in that functional allows (where it isn't also a reactant, and the calculated solids and 100 Pa of O2 can make it up; RPBE's is often many powers of ten above the others', and can give false etching), and the face keeps its structure. In a cycle, residues stay on top and block the face, and a solid that their chemical potentials favour is only noted. The precursor was also run by itself, on the steps that all its cycles on this face share, and once more with its metal's carbides, nitrides, oxides and phosphides free to grow and one atomic layer of the film within reach. Any carbon of its own can also become graphite, with no barrier, in a third such run, and in no other. In those three its own O, and its N except on a nitride, are crowded as its other fragments are. No other solid has a surface of its own, so the model can miss the growth of an oxide that ends a real window. The cycles ended sooner only where they repeated exactly, or were very slow to integrate. Any others are marked as still changing if their deposit varied by over 5% plus 0.005 atoms a nm² in the last 30, unless they swing. A swing's mean can depend on the time steps. The metal and each calculated compound of the film's two elements can grow, with no barrier to nucleation or to mixing, though a bare metal atom reaches a compound only through its pure solid, and one atomic layer of the earlier film can react in each cycle, or in the whole of a reactant's run by itself. Many windows rest on that depth. Si or B that nothing takes up stays adsorbed, so its dose limits itself by assumption. Bare foreign adatoms that are under 1e-20 a site name no solid, unless the face also holds islands of them, or bare carbon chains.", "crowding": "A fragment's binding weakens as in DFT's layers of it, or of one with the same two or more atoms other than H, and steeply beyond the densest, which a small cell can make too sharp for a large ligand. Any other, and NH3, is raised by the layer's spreading pressure times its van der Waals footprint, and if it's volatile by at most its binding. Any attraction in DFT's layers is left out, unless single atoms gather into islands. A gas with a calculated vapour pressure counts as volatile above 1e-4 Pa, a sharp switch that can itself start or stop the growth. Only this cycle's own layers lend their curves, so another cycle on this face may crowd the same fragment differently. A molecule that may lie on top of the layer takes almost no room, so one that evaporates slowly can pile up past a layer. A metal complex's saddle is raised as its reactants are, and any other by the mean of its two sides. There are no hydrogen bonds between unlike species, so NH3 and H2O are hindered too much. In 5678 of our rev-vdW-DF2 calculations of a fragment or a saddle in a layer of another, made after this rule was chosen, the mean rise was 0.52 eV, and 0.80 eV by this rule, whose mean error was 0.50 eV (77% of the rises' mean size). 40% of those layers were of O, CO, Cl or F, and 75% on pure metals. A full layer can jam, since a step's products need their whole size in it, which can give a false lack of growth. Growth can be very sensitive to those sizes: making one residue 7% smaller cut one cycle's a hundredfold, and giving fragments that differ only in H their own sizes, in place of one, moved some onsets by over 200 K, in several functionals alike. The model also assumes that H crowds only H, that bare metal atoms crowd only each other, that a co-reactant's own O, N, halogen, Si, B, Al or Zn species crowd only each other (but for O beside a halide or oxide precursor), and that all the rest crowd each other. In DFT's layers those groups do crowd each other. The assumption stands in for a real layer's defects and for reactions on top of it, so the groups' amounts can add up to more than a real face holds. One further run has a single group. Where a layer was calculated in two cells, and its lone fragment binds more strongly in the wider one than in the narrower, that gain is left out, as is any smaller repulsion."}, "checks_against_measurements": ["This model missed our pass mark against published processes (70% of each outcome right, and temperatures within 50 K, better than guessing their median and 75% in order). So did an earlier version, whose cases guided its changes. It ran at its own doses, on flat faces, and is fitted to no case, but wasn't built blind to any. Growth counted, self-limited or not, at any temperature that the paper tried, unless one foreign solid stayed favoured. The figures are rev-vdW-DF2's. Its new cases are too few for a pass. Of 6 processes that grew the metal, it grew it in 3, but all of those are just old cases with one more dose. In 6 that grew an oxide or a nitride, it grew no metal, but nothing else either. For 7 precursors, its temperatures of decomposition were a mean 219 K from the published ones (42% of the absolute temperature; +162 K with its sign), or 120 K (23%; +40 K) if their carbon can become graphite, against 85 K for guessing their median. Many of the published ones are only upper bounds, and one is disputed. On the old cases, which are no test of the changes, it grew the metal in 19 of the 24 that did (RPBE in 4, and rev-vdW-DF2 in 2 if every adsorbate crowds every other), and wrongly in 3 of the 11 that didn't. It was off by 78 K (16%; +58 K) in 18 lowest reported temperatures of growth, against 47 K for guessing, and by 267 K (50%; +255 K) in 8 of decomposition, or 126 K (24%; +37 K) with graphite, against 86 K. Temperatures outside 50 to 650 °C count as those ends, and without graphite 9 of the 15 precursors didn't decompose below 650 °C. Most of the processes that grew the metal burn the ligands of Ru, Rh or Ir, and none confirms the model's growth from a chloride, or of a silicide or an aluminide.", "Against the tabulated enthalpies of 26 whole reactions of 12 precursors (halides, carbonyls and RuO₄), for each molecule of precursor, the mean absolute error was 1.57 eV (47% of the mean size) in rev-vdW-DF2, 1.59 (47%) in r²SCAN+rVV10, 1.94 (57%) in optB88-vdW and 1.76 (52%) in RPBE. Every one was too far uphill in every method, so the methods' spread doesn't show this error. VASP repeated three of them in all but RPBE, and was a further 0.05 to 0.36 eV uphill (2% to 13% of the error). In rev-vdW-DF2, 93 differences between them of over 0.3 eV (5.1 on average) were 15% off, and 95% had the right sign. So rev-vdW-DF2 missed our pass mark (0.5 eV and 15%). For 3 that burn two precursors' ligands, the mean absolute error was 5.53 eV (8.9% of the mean size) in rev-vdW-DF2, 4.46 (7.1%) in r²SCAN+rVV10, 5.67 (9.1%) in optB88-vdW and 4.88 (7.8%) in RPBE. So rev-vdW-DF2 missed our pass mark (the same).", "Against 15 barriers of small molecules on Ru, Rh, Ir and NiAl, derived from measurements (three are those of functionals that match molecular beams, one of them RPBE), the mean absolute error was 0.41 eV (46% of the mean size) in rev-vdW-DF2, 0.50 (55%) in r²SCAN+rVV10, 0.35 (39%) in optB88-vdW and 0.16 (18%) in RPBE. On average rev-vdW-DF2 put the 7 from the gas 0.56 eV (77%) too low, the 5 splittings on the surface 0.29 eV (31%) too low and the 3 recombinations 0.28 eV (22%) too high. In rev-vdW-DF2, 29 differences between them of over 0.2 eV (0.87 on average) were 58% off, and 86% had the right sign. So rev-vdW-DF2 missed our pass mark (0.2 eV and 25%, with differences under 50% off and 85% right in sign). RPBE met it. Trends between faces are barely tested. No measured case had a halogen, a precursor or a large ligand, or was on Mo or a silicide.", "Against 9 binding energies of H, O and small molecules on Ru, Rh and Ir, derived from measurements, the mean absolute error was 0.33 eV (29% of the mean size) in rev-vdW-DF2, 0.49 (43%) in r²SCAN+rVV10, 0.33 (29%) in optB88-vdW and 0.29 (25%) in RPBE. In rev-vdW-DF2, all of them were too strong. RPBE's error is mostly that of NH₃ and two alkanes, which it binds too weakly or not at all. In rev-vdW-DF2, 7 differences between them of over 0.2 eV (0.61 on average) were 25% off, and 100% had the right sign. So rev-vdW-DF2 missed our pass mark (0.2 eV and 25%, with differences under 50% off and 85% right in sign). Trends between faces are barely tested. No measured case had a halogen, a precursor or a large ligand, or was on Mo or a compound."], "this_network": {"fragments": 73, "steps": {"with a saddle": 107, "with no saddle on their lowest proposed path": 2, "with an estimated top": 6, "dropped, since a fragment of theirs falls apart by itself": 1}, "layers": 17}, "how_steps_are_given": "Each functional's list is the reaction energy and the barrier (electronic, in eV), and log10 of the rate constant per second at 200, 300 and 400 °C. All are for the bare face, and count from reactants that lie apart, so crowding changes them. A rate is the constant times each reactant's coverage, and a landing's is for one site at its dose's pressure. The bonds and the prefactor are rev-vdW-DF2's, and the prefactor goes with the electronic barrier at 300 °C. The lists of fastest steps rank only scissions, chosen transfers and desorption, and not additions or most other reverse steps, which may be faster.", "cycle": {"simulation": "rev-vdW-DF2's at 300 °C", "outcome": "self-limited growth; a dose converts or removes nearly all of the main solid within reach, so the amounts may depend on that assumed depth", "its last cycle's balance for each Rh atom, to two figures, without traces but with side reactions, which an endless supply of gas can make huge": "1.1 RhF6(g) + 3.3 SiH3N(CH3)2(g) → 0.33 Rh3Si4(s) + 0.12 RhF5(g) + 0.12 SiF3N(CH3)2(g) + 0.97 SiF4(g) + 0.1 SiHF3(g) + 0.95 HN(CH3)2(g) + 2 CH3NCH2(g) + 0.06 C2H4(g) + 0.79 SiF2(g) + 0.068 C2H2(g) + 0.26 HCN(g) + 5.9 H2(g)", "route": "One closed route along that cycle's net flows, for one unit of Rh3Si4. Others run beside it, so its net reaction needn't be the balance.", "net": {"reaction": "3 RhF6(g) + 17/2 SiH3N(CH3)2(g) → Rh3Si4(s) + 9/2 SiF4(g) + 17/2 HN(CH3)2(g) + 17/2 H2(g)", "electronic energy, and free energy at 200, 300 and 400 °C with each gas at 1 bar, in eV": {"rev-vdW-DF2": [-48.4, -53.27, -54.34, -55.4], "r²SCAN+rVV10": [-50.51, -55.38, -56.44, -57.5], "optB88-vdW": [-47.39, -52.26, -53.32, -54.38], "RPBE": [-47.2, -52.07, -53.14, -54.2]}, "agreement": "The functionals agree on the sign at 300 °C, where they differ by up to 3.30 eV, or 6% of its mean size.", "by_other_methods": {"about": "Enthalpy at 298 K, partly from measurement. The gases and the solid's free atoms are in each method, in Gaussians, with rev-vdW-DF2's vibrations. The atoms condense by their elements' measured enthalpies of sublimation (CRC Handbook, 2000), and a compound forms from its elements in rev-vdW-DF2. It has no spin–orbit coupling, whose lowering of a heavy atom would put deposition further downhill. No rate or simulation uses it. Against the tabulated enthalpies of 12 reductions of gaseous halides and oxides by H₂, the mean absolute error was 0.46 eV (20% of the mean size) in ωB97M-V, 0.55 (23%) in ωB97M(2) and 0.35 (15%) in CCSD(T). So ωB97M-V missed our pass mark (0.5 eV and 15%). On the 26 reactions by which the slabs' methods were checked, the mean absolute error was 0.72 eV (21% of the mean size) in ωB97M-V, 0.85 (25%) in ωB97M(2) and 0.32 (9.4%) in CCSD(T). On the 3 that burn ligands, the mean absolute error was 1.68 eV (2.7% of the mean size) in ωB97M-V, 1.68 (2.7%) in ωB97M(2) and 0.32 (2.1%) in CCSD(T) (on the 1 that gave a value). No scored case had Rh or Ir.", "enthalpy_at_25_°C_eV": {"CCSD(T)": -59.88, "ωB97M-V": -58.35, "ωB97M(2)": -55.94}}}, "doses": [{"dose": "RhF6", "sum": "3 RhF6(g) + 6 Si* → 3/2 Rh2Si(s) + 9/2 SiF4(g)", "steps": [{"step": "RhF6(g) → RhF6*", "times": "3", "rev-vdW-DF2": [-6.28, 0.0, 3.7, 3.7, 3.7], "r²SCAN+rVV10": [-6.87, 0.0, 3.7, 3.7, 3.7], "optB88-vdW": [-6.59, 0.0, 3.7, 3.7, 3.7], "RPBE": [-5.44, 0.0, 3.7, 3.7, 3.7]}, {"step": "RhF6* → RhF5* + F*, with no saddle by assumption", "times": "3", "note": "Many starts of RhF6* fell apart as they relaxed on the learned potential PET-MAD, so the simulation lets it split and rejoin with no saddle, beside any path that has one. DFT didn't test that.", "reaction_energy_eV": {"rev-vdW-DF2": -2.76, "r²SCAN+rVV10": -3.01, "optB88-vdW": -2.75, "RPBE": -2.4}}, {"step": "RhF5* → RhF4* + F*", "times": "3", "note": "In DFT further bonds parted beyond its top.", "rev-vdW-DF2": [-2.28, 0.07, 11.7, 11.8, 11.9], "r²SCAN+rVV10": [-2.4, 0.14, 11.0, 11.2, 11.4], "optB88-vdW": [-2.3, 0.06, 11.8, 11.9, 12.0], "RPBE": [-2.24, 0.08, 11.6, 11.7, 11.8], "bonds_at_the_saddle": "Rh–F 2.19 Å", "log10_prefactor": 12.4}, {"step": "RhF4* → RhF3* + F*", "times": "3", "note": "In DFT further bonds parted beyond its top.", "rev-vdW-DF2": [-1.14, 0.04, 12.0, 12.0, 12.1], "r²SCAN+rVV10": [-1.02, 0.11, 11.2, 11.4, 11.5], "optB88-vdW": [-1.05, 0.03, 12.1, 12.1, 12.2], "RPBE": [-1.53, 0.05, 11.9, 11.9, 12.0], "bonds_at_the_saddle": "Rh–F 2.17 Å", "log10_prefactor": 12.4}, {"step": "RhF3* → Rh* + 3 F*", "times": "3", "note": "In DFT further bonds parted beyond its top. No minimum was found for RhF2*, whose pieces stand for it.", "rev-vdW-DF2": [-3.72, 0.05, 12.6, 12.6, 12.7], "r²SCAN+rVV10": [-3.7, 0.1, 12.1, 12.2, 12.3], "optB88-vdW": [-3.78, 0.04, 12.6, 12.7, 12.7], "RPBE": [-3.64, 0.01, 12.9, 13.0, 13.0], "bonds_at_the_saddle": "Rh–F 2.26 Å", "log10_prefactor": 13.1}, {"step": "Rh* → Rh(s)", "times": "3", "reaction_energy_eV": {"rev-vdW-DF2": -0.7, "r²SCAN+rVV10": -0.77, "optB88-vdW": -0.65, "RPBE": -0.54}}, {"step": "3/4 Rh(s) + Si* → 1/4 Rh3Si4(s)", "times": "4", "reaction_energy_eV": {"rev-vdW-DF2": -0.84, "r²SCAN+rVV10": -1.01, "optB88-vdW": -0.78, "RPBE": -0.84}}, {"step": "Rh3Si4(s) → 3 RhSi(s) + Si*", "reaction_energy_eV": {"rev-vdW-DF2": -0.31, "r²SCAN+rVV10": -0.2, "optB88-vdW": -0.33, "RPBE": -0.3}}, {"step": "5/2 RhSi(s) → 1/2 Rh5Si3(s) + Si*", "times": "6/5", "reaction_energy_eV": {"rev-vdW-DF2": 0.69, "r²SCAN+rVV10": 0.85, "optB88-vdW": 0.67, "RPBE": 0.67}}, {"step": "2 Rh5Si3(s) → 5 Rh2Si(s) + Si*", "times": "3/10", "reaction_energy_eV": {"rev-vdW-DF2": 0.78, "r²SCAN+rVV10": 0.89, "optB88-vdW": 0.72, "RPBE": 0.79}}, {"step": "Si* + F* → SiF*", "times": "9/2", "rev-vdW-DF2": [0.32, 0.94, 2.8, 4.5, 5.8], "r²SCAN+rVV10": [0.34, 1.12, 0.9, 3.0, 4.5], "optB88-vdW": [0.36, 0.93, 2.9, 4.7, 5.9], "RPBE": [0.29, 1.13, 0.8, 2.9, 4.4], "bonds_at_the_saddle": "F–Si 1.75 Å", "log10_prefactor": 12.8}, {"step": "SiF* + F* → SiF2*", "times": "9/2", "rev-vdW-DF2": [-0.12, 0.36, 8.6, 9.3, 9.7], "r²SCAN+rVV10": [-0.19, 0.39, 8.3, 9.0, 9.5], "optB88-vdW": [-0.12, 0.36, 8.6, 9.3, 9.7], "RPBE": [0.07, 0.57, 6.4, 7.4, 8.2], "bonds_at_the_saddle": "F–Si 2.29 Å", "log10_prefactor": 12.4}, {"step": "SiF2* + F* → SiF3*", "times": "9/2", "rev-vdW-DF2": [0.37, 0.48, 7.2, 8.1, 8.8], "r²SCAN+rVV10": [0.34, 0.5, 7.1, 8.0, 8.7], "optB88-vdW": [0.34, 0.5, 7.1, 8.0, 8.7], "RPBE": [0.42, 0.59, 6.1, 7.2, 8.0], "bonds_at_the_saddle": "Si–F 1.95 Å", "log10_prefactor": 12.4}, {"step": "SiF3* + F* → SiF4*", "times": "9/2", "rev-vdW-DF2": [1.02, 1.72, -5.6, -2.5, -0.2], "r²SCAN+rVV10": [1.1, 1.78, -6.3, -3.0, -0.7], "optB88-vdW": [1.0, 1.74, -5.9, -2.7, -0.4], "RPBE": [0.69, 1.73, -5.8, -2.6, -0.3], "bonds_at_the_saddle": "F–Si 1.73 Å", "log10_prefactor": 12.6}, {"step": "SiF4* → SiF4(g)", "times": "9/2", "rev-vdW-DF2": [0.23, 0.23, 12.8, 13.1, 13.1], "r²SCAN+rVV10": [0.3, 0.3, 12.1, 12.4, 12.7], "optB88-vdW": [0.32, 0.32, 11.9, 12.3, 12.6], "RPBE": [-0.1, 0.0, 13.0, 13.1, 13.1], "log10_prefactor": 15.1}]}, {"dose": "SiH3N(CH3)2", "sum": "3/2 Rh2Si(s) + 17/2 SiH3N(CH3)2(g) → Rh3Si4(s) + 17/2 HN(CH3)2(g) + 17/2 H2(g) + 6 Si*", "steps": [{"step": "SiH3N(CH3)2(g) → SiH3N(CH3)2*", "times": "17/2", "rev-vdW-DF2": [-1.76, 0.0, 5.0, 4.9, 4.9], "r²SCAN+rVV10": [-1.98, 0.0, 5.0, 4.9, 4.9], "optB88-vdW": [-1.7, 0.0, 5.0, 4.9, 4.9], "RPBE": [-0.62, 0.0, 5.0, 4.3, 3.7]}, {"step": "SiH3N(CH3)2* → SiH2N(CH3)2* + H*", "times": "17/2", "rev-vdW-DF2": [-0.9, 0.05, 12.8, 12.9, 12.9], "r²SCAN+rVV10": [-0.98, 0.07, 12.6, 12.7, 12.8], "optB88-vdW": [-0.88, 0.07, 12.7, 12.8, 12.8], "RPBE": [-0.83, 0.07, 12.6, 12.7, 12.8], "bonds_at_the_saddle": "Si–H 2.11 Å", "log10_prefactor": 13.3}, {"step": "SiH2N(CH3)2* → SiHN(CH3)2* + H*", "times": "17/2", "rev-vdW-DF2": [0.06, 0.48, 8.6, 9.5, 10.0], "r²SCAN+rVV10": [0.06, 0.52, 8.1, 9.1, 9.7], "optB88-vdW": [0.02, 0.55, 7.8, 8.8, 9.5], "RPBE": [0.02, 0.46, 8.8, 9.6, 10.2], "bonds_at_the_saddle": "Si–H 2.78 Å", "log10_prefactor": 13.6}, {"step": "SiHN(CH3)2* → N(CH3)2* + SiH*", "times": "17/2", "rev-vdW-DF2": [0.56, 0.56, 8.1, 9.1, 9.8], "r²SCAN+rVV10": [0.6, 0.6, 7.8, 8.8, 9.6], "optB88-vdW": [0.54, 0.57, 7.8, 8.8, 9.6], "RPBE": [0.22, 0.36, 10.1, 10.7, 11.2], "bonds_at_the_saddle": "N–Si 2.65 Å", "log10_prefactor": 14.1}, {"step": "SiH* → Si* + H*", "times": "17/2", "rev-vdW-DF2": [-0.23, 0.35, 9.7, 10.3, 10.7], "r²SCAN+rVV10": [-0.21, 0.38, 9.4, 10.1, 10.5], "optB88-vdW": [-0.28, 0.38, 9.4, 10.1, 10.5], "RPBE": [-0.21, 0.4, 9.1, 9.8, 10.3], "bonds_at_the_saddle": "Si–H 1.58 Å", "log10_prefactor": 13.4}, {"step": "N(CH3)2* + H* → HN(CH3)2*", "times": "17/2", "rev-vdW-DF2": [-0.21, 0.63, 6.2, 7.3, 8.0], "r²SCAN+rVV10": [-0.23, 0.69, 5.5, 6.7, 7.6], "optB88-vdW": [-0.11, 0.76, 4.8, 6.1, 7.1], "RPBE": [-0.12, 0.79, 4.5, 5.9, 6.9], "bonds_at_the_saddle": "N–H 1.53 Å", "log10_prefactor": 12.8}, {"step": "HN(CH3)2* → HN(CH3)2(g)", "times": "17/2", "rev-vdW-DF2": [1.6, 1.6, 1.0, 3.7, 5.6], "r²SCAN+rVV10": [1.79, 1.79, -1.0, 2.0, 4.2], "optB88-vdW": [1.62, 1.62, 0.8, 3.5, 5.4], "RPBE": [0.81, 0.81, 9.4, 10.7, 11.5], "log10_prefactor": 17.8}, {"step": "5 Rh2Si(s) + Si* → 2 Rh5Si3(s)", "times": "3/10", "reaction_energy_eV": {"rev-vdW-DF2": -0.78, "r²SCAN+rVV10": -0.89, "optB88-vdW": -0.72, "RPBE": -0.79}}, {"step": "1/2 Rh5Si3(s) + Si* → 5/2 RhSi(s)", "times": "6/5", "reaction_energy_eV": {"rev-vdW-DF2": -0.69, "r²SCAN+rVV10": -0.85, "optB88-vdW": -0.67, "RPBE": -0.67}}, {"step": "3 RhSi(s) + Si* → Rh3Si4(s)", "reaction_energy_eV": {"rev-vdW-DF2": 0.31, "r²SCAN+rVV10": 0.2, "optB88-vdW": 0.33, "RPBE": 0.3}}, {"step": "2 H* → H2*", "times": "17/2", "note": "Its top is the highest of several saddles.", "rev-vdW-DF2": [0.52, 0.73, 6.4, 7.7, 8.5], "r²SCAN+rVV10": [0.69, 0.84, 5.3, 6.7, 7.7], "optB88-vdW": [0.55, 0.88, 4.9, 6.4, 7.5], "RPBE": [0.46, 0.84, 5.3, 6.7, 7.7], "bonds_at_the_saddle": "H–H 1.30 Å", "log10_prefactor": 14.1}, {"step": "H2* → H2(g)", "times": "17/2", "rev-vdW-DF2": [0.05, 0.05, 11.7, 11.7, 11.6], "r²SCAN+rVV10": [0.05, 0.05, 11.7, 11.7, 11.6], "optB88-vdW": [0.07, 0.07, 11.6, 11.5, 11.5], "RPBE": [-0.01, 0.0, 12.4, 12.3, 12.1], "log10_prefactor": 12.2}]}]}, "competing_reactions": {"fastest_steps_of_each_reactant_and_ligand": {"RhF6*": [{"step": "RhF6* → RhF5* + F*, with no saddle by assumption", "values": "as above"}, {"step": "RhF6* + Si* → RhF5* + SiF*", "note": "Its top isn't a converged saddle, but is held where a learned potential's was.", "rev-vdW-DF2": [-2.44, 0.0, 12.9, 12.8, 12.8], "r²SCAN+rVV10": [-2.67, 0.0, 13.0, 13.0, 13.0], "optB88-vdW": [-2.39, 0.01, 12.6, 12.6, 12.6], "RPBE": [-2.11, 0.1, 11.6, 11.8, 11.9], "log10_prefactor": 12.8}, {"step": "RhF6* → RhF5* + F*", "rev-vdW-DF2": [-2.76, 0.21, 10.6, 11.0, 11.3], "r²SCAN+rVV10": [-3.01, 0.15, 11.2, 11.5, 11.7], "optB88-vdW": [-2.75, 0.18, 10.9, 11.3, 11.5], "RPBE": [-2.4, 0.24, 10.3, 10.8, 11.1], "bonds_at_the_saddle": "Rh–F 2.60 Å", "log10_prefactor": 12.8}, {"step": "RhF6* → RhF6(g)", "rev-vdW-DF2": [6.28, 6.28, -50.5, -39.0, -31.0], "r²SCAN+rVV10": [6.87, 6.87, -56.8, -44.2, -35.4], "optB88-vdW": [6.59, 6.59, -53.8, -41.7, -33.3], "RPBE": [5.44, 5.44, -41.5, -31.6, -24.7], "log10_prefactor": 16.2}], "SiH3N(CH3)2*": [{"step": "SiH3N(CH3)2* → SiH2N(CH3)2* + H*", "values": "as above"}, {"step": "SiH3N(CH3)2* → N(CH3)2* + SiH3*", "rev-vdW-DF2": [-0.21, 0.69, 5.8, 7.1, 8.0], "r²SCAN+rVV10": [-0.21, 0.78, 4.9, 6.3, 7.3], "optB88-vdW": [-0.22, 0.63, 6.4, 7.6, 8.4], "RPBE": [-0.37, 0.73, 5.4, 6.8, 7.7], "bonds_at_the_saddle": "N–Si 2.23 Å", "log10_prefactor": 13.2}, {"step": "SiH3N(CH3)2* → SiH3N(CH3)2(g)", "rev-vdW-DF2": [1.76, 1.76, 0.5, 3.6, 5.8], "r²SCAN+rVV10": [1.98, 1.98, -1.9, 1.6, 4.1], "optB88-vdW": [1.7, 1.7, 1.1, 4.1, 6.2], "RPBE": [0.62, 0.62, 12.7, 13.1, 13.1], "log10_prefactor": 19.1}]}, "the_precursor_alone": {"about": "One dose and purge of the precursor on the clean face at 400 °C, in rev-vdW-DF2's simulation.", "gases_given_off_less_taken_up_per_nm2": {"RhF6(g)": -25, "RhF5(g)": 20, "SiF4(g)": 7.5, "RhF4(g)": 1.2, "F(g)": 0.01, "F2(g)": 0.0069}, "left_on_each_nm2": {"F*": 19, "Rh*": 0.093}, "doubt": "For its gases to leave at 400 °C, the model's crowding has to weaken their binding: RhF5's by at least 4.1 eV and RhF4's by at least 3.3 eV. On a real face they may stay, or react in another way.", "one_of_its_routes": "RhF6(g) → RhF5(g) + F*", "steps": [{"step": "RhF6(g) → RhF6*", "values": "as above"}, {"step": "RhF6* → RhF5* + F*, with no saddle by assumption", "values": "as above"}, {"step": "RhF5* → RhF5(g)", "rev-vdW-DF2": [6.74, 6.74, -53.0, -40.6, -32.0], "r²SCAN+rVV10": [7.4, 7.4, -59.9, -46.4, -36.9], "optB88-vdW": [6.97, 6.97, -55.4, -42.6, -33.7], "RPBE": [5.47, 5.47, -39.4, -29.4, -22.4], "log10_prefactor": 18.7}]}, "by_thermodynamics": {"about": "Each reactant's most favourable overall reaction by itself or with the film, whatever its rate, among the calculated solids and this network's gases, by rev-vdW-DF2's free energy at 300 °C.", "RhF6": {"reaction": "21/4 RhSi(s) + RhF6(g) → 5/4 Rh5Si3(s) + 3/2 SiF4(g)", "electronic energy, and free energy at 200, 300 and 400 °C with each gas at 1 bar, in eV": {"rev-vdW-DF2": [-13.65, -14.09, -14.18, -14.28], "r²SCAN+rVV10": [-14.21, -14.65, -14.74, -14.84], "optB88-vdW": [-13.75, -14.18, -14.28, -14.37], "RPBE": [-13.3, -13.74, -13.84, -13.93]}, "agreement": "The functionals agree on the sign at 300 °C, where they differ by up to 0.90 eV, or 6% of its mean size."}, "SiH3N(CH3)2": {"reaction": "SiH3N(CH3)2(g) → 1/4 Si3N4(s) + 1/4 SiC(s) + H2(g) + 7/4 CH4(g)", "electronic energy, and free energy at 200, 300 and 400 °C with each gas at 1 bar, in eV": {"rev-vdW-DF2": [-2.97, -3.84, -4.0, -4.16], "r²SCAN+rVV10": [-3.24, -4.11, -4.27, -4.43], "optB88-vdW": [-3.0, -3.87, -4.04, -4.19], "RPBE": [-2.63, -3.5, -3.66, -3.82]}, "agreement": "The functionals agree on the sign at 300 °C, where they differ by up to 0.61 eV, or 15% of its mean size."}}, "decomposition_in_the_gas": {"method": "Single points in Gaussian bases in our DFT code, on PBE0-D3(BJ) structures, for the single steps that a search with the learned potential OrbMol-v2 found likeliest. Saddles have transition-state theory's rates, and bonds that break without one a ceiling, from rejoining at every collision. The rates are for 10 Pa of the vapour in 100 Pa of N2, and are forward ones alone, so less is lost where the products rejoin. Surfaces, chains and routes of several steps aren't counted, and can be far faster. Against 5 measured rates of silanes' and aluminium alkyls' eliminations at high pressure, the rates were off by a mean factor of 18.1 in ωB97M-V, 19.8 in PBE0-D3(BJ) and 86.0 in r²SCAN-D4. As free-energy barriers, in ωB97M-V, 8 differences between them of over 0.2 eV (0.68 on average) were 29% off, and 100% had the right sign. So ωB97M-V missed our pass mark (tenfold, with differences under 50% off and 85% right in sign). No transition metal's rate was checked, nor the slowing at low pressure. These rates aren't in the simulation.", "RhF6": {"fastest_at_400_°C": "RhF6 → RhF5 + F", "doubts": ["The total lacks RhF6 → RhF4 + F2, which has no rate but may be faster."], "log10 of a ceiling on the calculated channels' forward rate per second at 200, 300 and 400 °C": {"ωB97M-V": [-1.2, 1.2, 2.8], "PBE0-D3(BJ)": [-3.8, -0.8, 1.2], "r²SCAN-D4": [-11.2, -6.3, -3.1], "ωB97M(2)": [-4.0, -0.9, 1.1], "CCSD(T)": [-1.9, 0.7, 2.3]}}, "SiH3N(CH3)2": {"fastest_at_400_°C": "SiH3N(CH3)2 → SiHN(CH3)2 + H2", "log10 of the calculated channels' forward rate per second at 200, 300 and 400 °C": {"ωB97M-V": [-14.8, -9.8, -6.3], "PBE0-D3(BJ)": [-13.4, -8.7, -5.3], "r²SCAN-D4": [-12.9, -8.3, -4.9], "ωB97M(2)": [-15.8, -10.6, -7.0], "CCSD(T)": [-15.0, -10.0, -6.5]}}}}, "simulated_growth": {"about": "Simulated every 25 °C. Growth is the metal's atoms a nm² in the last cycle, and counts from 0.15. It's unlimited, as in chemical vapour deposition, if it's over 30 or if a dose of the precursor by itself still deposits over a quarter as much after 200 to 1,900 s of it, on the shared steps, which lack any traps or routes that this cycle's add. That deposit may then still be changing, by tenfold or more. What one reactant deposits otherwise is named at about that share, and etching is a net loss of the metal. Such rates assume an endless supply of gas. Self-limited growth needn't be saturated, since the cycle may clear the residues that stop a reactant by itself. A window is where growth is self-limited, the metal's share of the deposit is within 9 at.% of the film's, the precursor doesn't go on depositing with its residues, and no foreign solid is named. One is named only if it's favoured at the end of every dose (in unlimited growth, of the precursor's), among the elements and the incomplete set of compounds, nearly all binary, that were calculated. The face also has to hold over one atom a nm² of each of its foreign elements, even if only in whole ligands, so a solid may be favoured within a window too. Of several, the one that gains most for each of its atoms is named, though another may be more stable. All four functionals put every checked deposition from a halide, a carbonyl or RuO4 too far uphill, by about half of its enthalpy's mean size, so a lack of growth, or etching, may be false even where they agree.", "doubt": "RhF4 or RhF5 leaves as fast as its vapour pressure in the model allows at 75 to 125 °C in rev-vdW-DF2; 150 to 200 °C in r²SCAN+rVV10; 125 to 175 °C in optB88-vdW. That rate is an upper bound, and the pressure can be several powers of ten off, so any etching, onset or end of growth there is unsure. In rev-vdW-DF2 at 300 °C more of the metal goes into Rh3Si4 than into RhSi. It counts as the film because the whole deposit is within 9 at.% of its composition. Up to 400 °C the film is etched as RhF5 in only some functionals (350 to 400 °C in RPBE), so that may be their error. In rev-vdW-DF2 at 50 to 400 °C a dose converts or removes nearly all of the main solid in the one layer within reach, so with a deeper reach it might go on. Near or below the simulated amounts of F*, DFT's layers rebuild the face or react, so their saturation is unsure, and a real face may go on reacting. Whether rev-vdW-DF2 has a window rests on which adsorbates are assumed to crowd each other.", "rev-vdW-DF2": {"°C": [100, 150, 200, 250, 300, 350, 400], "Rh in a cycle": [8.4, 6.5, 9.2, 11, 11, 11, 11], "Si in a cycle": [11, 8.6, 12, 15, 15, 15, 15], "Rh from the precursor alone": [0, 0, 0, 0, 0, 0, 0], "still_changing_in_the_last_cycle": "100 °C"}, "r²SCAN+rVV10": {"°C": [100, 150, 200, 250, 300, 350, 400], "Rh in a cycle": [11, 11, 9.1, 10, 11, 12, 11], "Si in a cycle": [14, 15, 12, 14, 15, 16, 15], "Rh from the precursor alone": [0, 0, 0, 0, 0, 0, 0]}, "optB88-vdW": {"°C": [100, 150, 200, 250, 300, 350, 400], "Rh in a cycle": [12, 11, 9.3, 11, 11, 11, 11], "Si in a cycle": [16, 14, 12, 14, 15, 15, 15], "Rh from the precursor alone": [0, 0, 0, 0, 0, 0, 0]}, "RPBE": {"outcomes": {"50 to 325 °C": "self-limited growth; a dose converts or removes nearly all of the main solid within reach, so the amounts may depend on that assumed depth", "350 to 650 °C": "etching; a dose converts or removes nearly all of the main solid within reach, so the amounts may depend on that assumed depth"}, "°C": [100, 150, 200, 250, 300, 350, 400], "Rh in a cycle": [5.1, 7.6, 10, 10, 8.9, -7.5, -7.5], "Si in a cycle": [6.8, 10, 13, 14, 12, -7.5, -7.5], "Rh from the precursor alone": [0, 0, 0, -0.16, "etches all within reach", "etches all within reach", "etches all within reach"]}, "rev-vdW-DF2, if every adsorbate crowds every other": {"50 to 75 °C": "no growth of RhSi", "100 to 475 °C": "no growth of RhSi, with solid RhF3 favoured", "500 to 625 °C": "no growth of RhSi", "650 °C": "etching"}, "rev-vdW-DF2, if a metal atom can join or leave the film with one halogen, as at a kink": {"50 to 100 °C": "self-limited growth; a dose converts or removes nearly all of the main solid within reach, so the amounts may depend on that assumed depth", "125 °C": "self-limited growth, with solid SiC favoured; a dose converts or removes nearly all of the main solid within reach, so the amounts may depend on that assumed depth", "150 to 250 °C": "self-limited growth, with solid C favoured; a dose converts or removes nearly all of the main solid within reach, so the amounts may depend on that assumed depth", "275 to 450 °C": "self-limited growth; a dose converts or removes nearly all of the main solid within reach, so the amounts may depend on that assumed depth", "475 to 650 °C": "etching; a dose converts or removes nearly all of the main solid within reach, so the amounts may depend on that assumed depth"}}, "one_simulated_cycle": {"about": "Cycle 6 of rev-vdW-DF2's simulation at 300 °C, on each nm². Only the largest amounts are given.", "doses": [{"dose": "RhF6", "gases_given_off_less_taken_up": {"RhF6(g)": -13, "SiF4(g)": 11, "SiF2(g)": 4.6, "RhF5(g)": 1.4, "RhF4(g)": 0.19, "C2H2(g)": 0.18, "HCN(g)": 0.0091}, "left_after_its_purge": {"F*": 17, "CHC*": 0.24, "CN*": 0.15, "C2*": 0.11}, "change_in_solids": {"Rh2Si(s)": 8.0, "Rh3Si4(s)": -2.1, "Rh(s)": 1.7}}, {"dose": "SiH3N(CH3)2", "gases_given_off_less_taken_up": {"H2(g)": 68, "SiH3N(CH3)2(g)": -38, "CH3NCH2(g)": 23, "HN(CH3)2(g)": 11, "SiF2(g)": 4.5, "HCN(g)": 2.9, "SiF3N(CH3)2(g)": 1.4}, "left_after_its_purge": {"Si*": 15, "CHC*": 0.38, "CN*": 0.16, "C2H2*": 0.11}, "change_in_solids": {"Rh2Si(s)": -8.0, "Rh3Si4(s)": 6.0, "Rh(s)": -1.7}}]}, "simulated_window_up_to_400_°C": {"rev-vdW-DF2": "50 to 100 and 275 to 400 °C", "r²SCAN+rVV10": "50 to 100 °C", "optB88-vdW": "50 to 100 and 350 to 400 °C", "RPBE": "50 to 325 °C", "agreement": "All have one, and share 50 to 100 °C.", "rev-vdW-DF2, if every adsorbate crowds every other": "none", "rev-vdW-DF2, if a metal atom can join or leave the film with one halogen, as at a kink": "50 to 100 and 275 to 400 °C", "caveat": "Within rev-vdW-DF2's window, a long dose of the precursor by itself favours solid RhF3. It might go on decomposing on that solid, which the model can't show, so a real window may end far lower.", "solids_within_a_cycle": "At 300 °C rev-vdW-DF2 favours solid RhF3 after RhF6, by 0.43 eV an atom; and C after SiH3N(CH3)2, by 1.24 eV an atom. The model keeps such atoms on top, for another dose to remove, so a real film may be less pure, or that solid.", "self-limited growth, without the window's other conditions": {"rev-vdW-DF2": "50 to 400 °C", "r²SCAN+rVV10": "50 to 400 °C", "optB88-vdW": "50 to 400 °C", "RPBE": "50 to 325 °C"}}}